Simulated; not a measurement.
{"formula": "Ag3Zn4Al4", "space_group": "P-1", "property": "plasma frequency and Fermi velocity", "method": {"name": "r²SCAN", "program": "The DFT code and BoltzTraP2 26.3.1", "known_error": "In our tests on 28 metals, its plasma frequencies missed the measured ones by 13% in the median and were mostly too high, most of all in the magnets Fe and FeSn, at 1.7 and 2.6 times the measured."}, "notes": ["The sums over the Fermi surface are at 300 K, without spin–orbit coupling. The plasma frequency is Drude's, unscreened. All electrons are taken to have one mean free path λ, which isn't calculated. Correlations that make electrons heavier are left out."], "caution": "Some of these results are doubtful; see the notes after them.", "structure": {"cell": {"a": 4.846, "b": 6.352, "c": 6.447, "alpha": 111.98, "beta": 105.69, "gamma": 95.01}, "sites": [["Ag", "1a", 0, 0, 0], ["Ag", "2i", 0.1004, 0.8079, 0.3672], ["Zn", "2i", 0.1928, 0.64, 0.7314], ["Zn", "2i", 0.4588, 0.0958, 0.8209], ["Al", "2i", 0.2755, 0.4478, 0.0887], ["Al", "2i", 0.3555, 0.2722, 0.4536]], "relaxed_in": "r²SCAN", "starting_structure": "a calculated one from the Alexandria database"}, "values": {"plasma_frequency_eV": 7.3, "rms_fermi_velocity_1e5_m_per_s": 10.5, "resistivity_times_mean_free_path_1e-16_ohm_m2": 10.4, "lowest_plasma_frequency_eV": 6.4, "highest_plasma_frequency_eV": 8.38, "resistivity_times_mean_free_path_along_best_axis_1e-16_ohm_m2": 8.31, "resistivity_times_mean_free_path_along_worst_axis_1e-16_ohm_m2": 12.9}, "ground_state": {"method": "r²SCAN", "program": "dft", "energy_above_hull_meV_per_atom": 59, "magnetic_order": "none"}, "notes_on_the_results": {"notes": ["The plasma frequency is 8.38 eV at 2° from [11−1], 6.98 at 28° from a and 6.40 at 19° from [011], with a root mean square of 7.30. On their own k-mesh, these sums have 0.29 states per eV and atom at the Fermi level.", "The resistivity times λ is 8.31 × 10⁻¹⁶ Ω m² at 2° from [11−1], 11.0 at 23° from [1−10] and 12.9 at 14° from [111], with a harmonic mean of 10.4.", "A check of the slopes at some points suggests that the interpolation makes the plasma frequency about 3% too low."]}, "run_times": {"this_property": ["r²SCAN single point with band energies, 23 runs (11 atoms, 270 k-points): from 11 s (bands at 232 k-points) to 35 s (bands at 1,302 k-points) on 16 vCPUs (AMD EPYC), summing to 9.6 min.", "BoltzTraP2, band interpolation and Boltzmann transport, 3 runs (11 atoms): from 10 s (6 bands, 232 irreducible k-points) to 26 s (7 bands, 1,730 irreducible k-points) on 4 vCPUs (AMD EPYC), summing to 48 s.", "BoltzTraP2, band interpolation and Boltzmann transport, 2 runs (11 atoms, 7 bands): 59 s (4,862 irreducible k-points) and 11 min (14,328 irreducible k-points) on 32 vCPUs.", "Together these used 8.9 vCPU-hours."]}}